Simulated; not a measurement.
{"series": "Ru(C6H6)(tmm)* → Ru(CH2C(CH)CH2)(C6H6)* + H* (tmm is trimethylenemethane, C4H6) (C6H6 is benzene, C6H6) on Ru(0001)", "what_changes": "the layer that covers the face", "about": "These values are gathered from the members' own records, and the series may have further members that aren't given here. A pair of members is compared in the methods that have both. The methods disagree on it if two put it in opposite orders, each by more than any stated margin, and it's otherwise too close to tell if one is within that margin. Signs are counted likewise. A percentage is null where the mean size is within the margin. Agreement between methods doesn't show that they're right.", "quantities": [{"quantity": "the top above the free molecule, in eV", "methods_and_checks": ["Plane-wave PAW DFT. rev-vdW-DF2 made the structures and vibrations, from starts that learned potentials proposed, and r²SCAN+rVV10, optB88-vdW and RPBE are single points on those structures. optB88-vdW is close kin to rev-vdW-DF2, so their agreement shows little. RPBE has no dispersion, so it binds large fragments too weakly, to the slab and to each other. A star marks what is adsorbed. Energies are electronic, with no zero-point energy unless they say so. PET-MAD ran with D3 dispersion. A covered cell keeps its whole layer, and no barrier to getting through that is counted. Against 15 barriers of small molecules on Ru, Rh, Ir and NiAl, derived from measurements (three are those of functionals that match molecular beams, one of them RPBE), the mean absolute error was 0.41 eV (46% of the mean size) in rev-vdW-DF2, 0.50 (55%) in r²SCAN+rVV10, 0.35 (39%) in optB88-vdW and 0.16 (18%) in RPBE. On average rev-vdW-DF2 put the 7 from the gas 0.56 eV (77%) too low, the 5 splittings on the surface 0.29 eV (31%) too low and the 3 recombinations 0.28 eV (22%) too high. In rev-vdW-DF2, 29 differences between them of over 0.2 eV (0.87 on average) were 58% off, and 86% had the right sign. So rev-vdW-DF2 missed our pass mark (0.2 eV and 25%, with differences under 50% off and 85% right in sign). RPBE met it. Trends between faces are barely tested. No measured case had a halogen, a precursor or a large ligand, or was on Mo or a silicide. That check is of clean faces. Among spectators only two values were checked, water's binding among O on Ru and CO's barrier to burning among O on Rh (with 0.44 of a layer, against the measured 0.5), and the mean absolute error was 0.18 eV (20% of the mean size) in rev-vdW-DF2, 0.33 (37%) in r²SCAN+rVV10, 0.18 (21%) in optB88-vdW and 0.27 (30%) in RPBE. These are too few for a pass."], "members": [{"member": "none", "rev-vdW-DF2": -1.12, "r²SCAN+rVV10": -1.44, "optB88-vdW": -0.98, "RPBE": 0.59}, {"member": "tmm*, 5 in the cell, or 3.1 a nm² (tmm is trimethylenemethane, C4H6)", "rev-vdW-DF2": 1.62, "r²SCAN+rVV10": 1.52, "optB88-vdW": 1.55, "RPBE": 3.56}, {"member": "CO*, 12 in the cell, or 7.5 a nm²", "note": "Its own record lists doubts.", "rev-vdW-DF2": -1.49, "r²SCAN+rVV10": -1.74, "optB88-vdW": -1.27, "RPBE": 1.46}, {"member": "NH*, 12 in the cell, or 7.5 a nm²", "note": "Its own record lists doubts. ", "rev-vdW-DF2": -0.14, "r²SCAN+rVV10": -0.5, "optB88-vdW": -0.05, "RPBE": 1.89}, {"member": "H*, 16 in the cell, or 10.1 a nm²", "note": "Its own record lists doubts.", "rev-vdW-DF2": -0.88, "r²SCAN+rVV10": -1.17, "optB88-vdW": -0.78, "RPBE": 0.83}, {"member": "O*, 16 in the cell, or 10.1 a nm²", "note": "Its own record lists doubts.", "rev-vdW-DF2": 0.03, "r²SCAN+rVV10": -0.24, "optB88-vdW": -0.07, "RPBE": 1.82}, {"member": "O*, 20 in the cell, or 12.6 a nm²", "note": "Its own record lists doubts.", "rev-vdW-DF2": 0.13, "r²SCAN+rVV10": -0.41, "optB88-vdW": 0.07, "RPBE": 2.2}], "agreement": {"margin": 0.05, "all methods but RPBE": {"on_each_member's_sign": {"agree": 4, "disagree": 1, "too_close_to_tell": 2}, "on_each_pair's_order": {"agree": 19, "disagree": 1, "too_close_to_tell": 1}}, "all methods": {"on_each_member's_sign": {"agree": 1, "disagree": 6}, "on_each_pair's_order": {"agree": 17, "disagree": 4}}, "r²SCAN+rVV10 against rev-vdW-DF2": {"on_each_member's_sign": {"agree": 5, "disagree": 1, "too_close_to_tell": 1}, "on_each_pair's_order": {"agree": 20, "disagree": 1}, "mean_difference": -0.304, "mean_absolute_difference_as_percent_of_the_mean_size": 39.4, "mean_absolute_difference_in_changes_between_members_as_percent_of_their_mean_size": 12.5}, "optB88-vdW against rev-vdW-DF2": {"on_each_member's_sign": {"agree": 5, "disagree": 0, "too_close_to_tell": 2}, "on_each_pair's_order": {"agree": 20, "disagree": 0, "too_close_to_tell": 1}, "mean_difference": 0.0457, "mean_absolute_difference_as_percent_of_the_mean_size": 14.4, "mean_absolute_difference_in_changes_between_members_as_percent_of_their_mean_size": 12.1}, "RPBE against rev-vdW-DF2": {"on_each_member's_sign": {"agree": 2, "disagree": 4, "too_close_to_tell": 1}, "on_each_pair's_order": {"agree": 18, "disagree": 3}, "mean_difference": 2.03, "mean_absolute_difference_as_percent_of_the_mean_size": 262.5, "mean_absolute_difference_in_changes_between_members_as_percent_of_their_mean_size": 36.7}}}]}